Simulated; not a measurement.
{"formula": "PdAuSn4", "space_group": "P2_1/c", "property": "plasma frequency and Fermi velocity", "method": {"name": "r²SCAN", "program": "The DFT code and BoltzTraP2 26.3.1", "known_error": "In our tests on 28 metals, its plasma frequencies missed the measured ones by 13% in the median and were mostly too high, most of all in the magnets Fe and FeSn, at 1.7 and 2.6 times the measured."}, "notes": ["BoltzTraP2 interpolated the bands from 4161 irreducible k-points. The sums over the Fermi surface are at 300 K, without spin–orbit coupling. The plasma frequency is Drude's, unscreened. All electrons are taken to have one mean free path λ, which isn't calculated. Correlations that make electrons heavier are left out.", "The remaining notes are on the crystal's structure and ground state.", "r²SCAN puts grey tin, the reference for Sn, about 0.1 eV per atom too far below white tin, the metal (against the real difference in Mehl et al., arXiv:2010.07168). So a metal's formation energy can be about 0.1 eV too high for each Sn atom, as our fit to measured intermetallics also finds, with a wide scatter. That changes its energy above the hull only where elemental Sn is a competing phase."], "caution": "The crystal's structure or ground state is in some doubt; see the notes after the results.", "values": {"plasma_frequency_eV": 4.67, "rms_fermi_velocity_1e5_m_per_s": 7.07, "resistivity_times_mean_free_path_1e-16_ohm_m2": 17.3, "lowest_plasma_frequency_eV": 4.1, "highest_plasma_frequency_eV": 5.55, "resistivity_times_mean_free_path_along_best_axis_1e-16_ohm_m2": 13.9, "resistivity_times_mean_free_path_along_worst_axis_1e-16_ohm_m2": 19.9}, "structure": {"cell": {"a": 5.776, "b": 7.008, "c": 7.027, "beta": 87.92}, "sites": [["Pd", "2a", 0, 0, 0], ["Au", "2d", 0.5, 0, 0.5], ["Sn", "4e", 0.0636, 0.1463, 0.357], ["Sn", "4e", 0.416, 0.6398, 0.3677]], "relaxed_in": "r²SCAN", "starting_structure": "a calculated one from the Alexandria database"}, "ground_state": {"method": "r²SCAN", "program": "dft", "energy_above_hull_meV_per_atom": 66, "magnetic_order": "none"}, "notes_on_the_results": {"notes": ["The plasma frequency is 5.55 eV at 4° from a, 4.23 along b and 4.10 at 4° from the normal to the ab plane, with a root mean square of 4.67. On their own k-mesh, these sums have 0.40 states per eV and atom at the Fermi level.", "The resistivity times λ is 13.9 × 10⁻¹⁶ Ω m² at 5° from a, 19.5 along b and 19.9 at 5° from the normal to the ab plane, with a harmonic mean of 17.3.", "The remaining notes are on the crystal's structure and ground state.", "The crystal's relaxation moved far from the starting structure.", "Another structure of this formula, one from Alexandria in space group P4/mmm, lies 32 meV per atom below the crystal."]}, "run_times": {"this_property": ["r²SCAN single point with band energies, 13 runs (12 atoms, 160 k-points): from 13 s (bands at 320 k-points) to 67 s (bands at 1,040 k-points) on 16 vCPUs, summing to 8.9 min.", "BoltzTraP2, band interpolation and Boltzmann transport, 4 runs (12 atoms, 6 bands): from 6 s (86 irreducible k-points) to 20 s (1,524 irreducible k-points) on 4 vCPUs (AMD EPYC), summing to 45 s.", "BoltzTraP2, band interpolation and Boltzmann transport (12 atoms, 6 bands, 4,161 irreducible k-points): 46 s on 32 vCPUs (Intel Xeon).", "Together these used 2.8 vCPU-hours."]}}